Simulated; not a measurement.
{"formula": "Cu2Ga2TeS3", "space_group": "C2", "property": "surface energy and band edges", "of": {"face": "(1 1 -1)", "terminations": ["CuGaTeS, with Cu at 1.76 Å beneath it as cut", "Ga, with 2 S at 0.12 Å beneath it as cut"]}, "method": {"name": "r²SCAN on a slab, with HSE06 for the band edges that are marked so", "program": "dft", "known_error": "In our tests on ten faces, ionisation energies were on average 0.4 eV off in HSE06 and 0.8 in r²SCAN, and up to 1.1 and 1.7 too low (MgO), and seven faces' affinities 0.3 and 0.4 eV off on average, and up to 0.9 and 1.2; the surface energy is untested."}, "notes": ["The cut breaks 4.7 Ga–S (2.31 to 2.34 Å), 2.4 Cu–S (2.32 Å) and 2.4 Cu–Te (2.56 Å) bonds per nm², for the two new faces together.", "The slab's two sides differ, so its energy and stress are their means, and any pair of numbers is in the order of the terminations.", "The slab is bare and stoichiometric. A learned potential (PET-OMat) chose its cut and starting positions, from which r²SCAN relaxed it, with its middle held. A reconstruction may have been missed.", "The values leave out spin–orbit coupling.", "The remaining notes are on the crystal's structure and ground state.", "r²SCAN puts Cu's and Ag's filled d levels too high, so such a compound's gap is typically 0.6 to 1.1 eV too narrow, and can close."], "values": {"mean_surface_energy_J_per_m2": 0.44, "ionisation_energy_eV": [5.01, 5.24], "electron_affinity_eV": [4.03, 4.27], "ionisation_energy_hse06_eV": [5.59, 5.83], "electron_affinity_hse06_eV": [3.82, 4.06], "mean_tensile_surface_stress_averaged_over_directions_N_per_m": 0.4, "outer_atoms_move_out_from_slab_middle_A": [{"Te": 0.19, "Cu": -0.6, "Ga": -0.55, "S": 0.28}, {"Ga": -0.55}]}, "structure": {"cell": {"a": 12.141, "b": 5.484, "c": 5.513, "beta": 116.31}, "sites": [["Cu", "4c", 0.1382, 0, 0.8629], ["Ga", "4c", 0.1301, 0.5417, 0.3961], ["Te", "2a", 0, 0.2593, 0], ["S", "2b", 0, 0.78, 0.5], ["S", "4c", 0.25, 0.2769, 0.746]], "relaxed_in": "r²SCAN", "starting_structure": "a calculated one from the Open Quantum Materials Database", "slab": {"atoms": 40, "thickness_A": 19.4, "surface_cell": {"a": 6.66, "b": 6.72, "gamma": 108.9}}}, "ground_state": {"method": "r²SCAN", "program": "dft", "energy_above_hull_meV_per_atom": 42, "magnetic_order": "none"}, "notes_on_the_results": {"notes": ["Another cut of this face gives 0.44 J/m², as the mean of its two sides."]}, "run_times": {"this_property": ["The learned potential PET-OMat, first guess at the structure, which DFT may not use (8 atoms): 11 s on 4 vCPUs (AMD EPYC).", "The learned potential PET-OMat, screening and relaxations of candidate slabs, 4 runs (at most 128 atoms): from 47 s (1 face) to 5.3 min (15 faces) on 16 vCPUs, summing to 7.9 min.", "r²SCAN single point, 13 runs (cell with vacuum): from 24 s (24 atoms, 30 k-points) to 53 s (40 atoms, 30 k-points) on 16 vCPUs (AMD EPYC), summing to 8.5 min.", "r²SCAN single point, 8 runs: from 24 s (8 atoms, 210 k-points) to 33 s (8 atoms, 225 k-points) on 4 vCPUs (AMD EPYC), summing to 3.8 min.", "r²SCAN relaxation in a fixed cell, 8 runs (cell with vacuum): from 31 s (24 atoms, 20 k-points, 4 steps) to 64 s (40 atoms, 20 k-points, 5 steps) on 16 vCPUs (AMD EPYC), summing to 5.8 min.", "r²SCAN single point with band energies, 4 runs (40 atoms, cell with vacuum): from 64 s to 97 s (both of those: 30 k-points, bands at 29 k-points) on 16 vCPUs (AMD EPYC), summing to 5.1 min.", "r²SCAN single point with band energies, 2 runs (8 atoms, bands at 1 k-point): 15 s (5×5×5 k-mesh) and 15 s (128 k-points) on 4 vCPUs (AMD EPYC).", "HSE06 single point with band energies (8 atoms, 5×5×5 k-mesh, bands at 3 k-points): 33 s on 16 vCPUs (AMD EPYC).", "HSE06 single point, 4 runs (24 atoms, 9 k-points, cell with vacuum): 49 to 61 s each on 16 vCPUs (AMD EPYC), summing to 3.5 min.", "Together these used 8.6 vCPU-hours.", "These runs were for 5 cuts of its faces together."]}}